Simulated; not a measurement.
{"step": "AlH(acac)* → Al(acac)* + H*", "abbreviations": {"acac": "acetylacetonate, C5H7O2"}, "face": "Ru(0001)", "about": "Part of a network of reactions for the thermal atomic layer deposition of Ru on itself. The slab was cut from the crystal at rev-vdW-DF2's lattice (a = 2.711, c = 4.276 Å), and is 6.4 Å thick, with its lowest 50% of atoms held. In rev-vdW-DF2's tests of this slab with Cl, CO and an adatom, a finer k-mesh than the energies' moved an energy of adsorption by up to 0.01 eV (0.5%), a wider cell (where the site was the same) by 0.01 eV (0.6%), and more held layers by 0.07 eV (3.3%), where the percentages are of those energies' mean size.", "method": "Plane-wave PAW DFT in our DFT code. rev-vdW-DF2 made the structures and vibrations, from starts that learned potentials proposed, and r²SCAN+rVV10, optB88-vdW and RPBE are single points on those structures. optB88-vdW is close kin to rev-vdW-DF2, so their agreement shows little, and RPBE has no dispersion, so it binds large fragments too weakly. A star marks what is adsorbed. Each fragment is alone in its cell on a clean face, where a film that grows is crowded and rough. Energies are electronic, with no zero-point energy unless they say so. The slab is Ru64, with its lowest 32 atoms held, in a cell of 1.02 nm² by 27.5 Å, with a dipole correction. Its k-mesh is 2×2 shifted for structures and 3×3 shifted for energies, which are extrapolated from a Gaussian smearing of 0.2 eV. Each energy had a search for lower electronic states. rev-vdW-DF2's also tested for a magnet, and the other methods have spin only where it found one. Wavenumbers are with the slab held still, so by the reduced mass the stretch of a bond to one of its atoms is too low, by up to about half where that atom is much the lighter. Reactants and products are each at their lowest found, and apart, from runs that aren't among those timed here. Atoms count as bonded within 1.22 times the sum of their covalent radii plus 0.1 Å, and hollows of different stacking aren't told apart.", "search": "The learned potential PET-MAD began 18 scans and 40 guesses with the bonds half made, and refined the lowest, which it also tried at 24 other places. Another learned potential climbed from 32 copies of the lowest tops. DFT tried 3 of the lowest paths, and a lower one may exist. Moves between sites and conformers are taken to be faster than the step. One calculator jumped between all these structures, which is the likely cause of any warning on its trajectory's energy.", "known_errors": ["Against 15 barriers of small molecules on Ru, Rh, Ir and NiAl, derived from measurements (three are those of functionals that match molecular beams, one of them RPBE), the mean absolute error was 0.41 eV (46% of the mean size) in rev-vdW-DF2, 0.50 (55%) in r²SCAN+rVV10, 0.35 (39%) in optB88-vdW and 0.16 (18%) in RPBE. On average rev-vdW-DF2 put the 7 from the gas 0.56 eV (77%) too low, the 5 splittings on the surface 0.29 eV (31%) too low and the 3 recombinations 0.28 eV (22%) too high. In rev-vdW-DF2, 29 differences between them of over 0.2 eV (0.87 on average) were 58% off, and 86% had the right sign. So rev-vdW-DF2 missed our pass mark (0.2 eV and 25%, with differences under 50% off and 85% right in sign). RPBE met it. Trends between faces are barely tested. No measured case had a halogen, a precursor or a large ligand, or was on Mo or a silicide.", "In all 26 whole reactions that were checked against tabulated enthalpies (of metal halides, carbonyls and RuO₄), all four methods put the way from the gaseous precursor to the film too far uphill, by a mean 1.6 to 1.9 eV a molecule (47% to 57% of the mean size). Their spread doesn't show this error, and how it's shared among the steps is unknown.", "A random 162 steps were searched again on PET-MAD alone, about three times as hard and from another seed. In rev-vdW-DF2 its top was over 0.1 eV lower (about 14% of a typical barrier) in 24, and that much higher in 11. Only 10 of the lower ones were converged saddles that lead to the products, and those were at most 0.5 eV lower.", "As a test of the program alone, VASP made r²SCAN+rVV10 single points on the same structures for 1099 steps of smaller fragments without spin. Its barriers differed from our DFT code's by a mean 0.004 eV (0.6% of their mean size), and by at most 0.03."], "outcome": "The top is a saddle that was converged on DFT's forces, with a negative curvature along its mode. DFT relaxations from its two sides gave the structures before and after it. Those could stop at 0.05 eV/Å, so either may be a shelf and no true minimum.", "top_above_the_reactants_eV": {"rev-vdW-DF2": 0.08, "r²SCAN+rVV10": 0.1, "optB88-vdW": 0.1, "RPBE": 0.09, "range": "0.02 eV, of values near zero (0.02 eV without RPBE)"}, "reaction_energy_eV": {"rev-vdW-DF2": -0.18, "r²SCAN+rVV10": -0.22, "optB88-vdW": -0.03, "RPBE": 0.92, "range": "1.14 eV, 338% of their mean size (0.19 eV without RPBE)", "signs": "differ, but only by RPBE's"}, "rates": {"about": "By transition-state theory, at kT/h over the highest in free energy of the top and the two sides, with no tunnelling, diffusion or count of equivalent paths. Where two fragments meet, a constant is per site, and is to be multiplied by both coverages. The adsorbate's atoms vibrate harmonically on a rigid slab, with imaginary modes and those under 50 cm⁻¹ raised to that, which understates the entropy of what is loosely bound.", "°C": [200, 300, 400], "forward": {"rev-vdW-DF2_zero_point_change_to_the_top_eV": -0.07, "rev-vdW-DF2_prefactor_over_the_top_at_300_°C_per_s": "2.2e+13", "log10_rate_constant_per_s": {"rev-vdW-DF2": [13.0, 13.1, 12.9], "r²SCAN+rVV10": [12.9, 13.1, 13.1], "optB88-vdW": [12.0, 11.8, 11.7], "RPBE": [1.9, 3.5, 4.7], "range": [11.1, 9.6, 8.4], "range_without_RPBE": [1.0, 1.3, 1.4]}}, "backward": {"rev-vdW-DF2_zero_point_change_to_the_top_eV": 0.0, "rev-vdW-DF2_prefactor_over_the_top_at_300_°C_per_s": "2.5e+15", "log10_rate_constant_per_s": {"rev-vdW-DF2": [12.4, 13.0, 13.1], "r²SCAN+rVV10": [11.8, 12.6, 13.1], "optB88-vdW": [13.0, 13.1, 13.1], "RPBE": [13.0, 13.1, 13.1], "range": [1.2, 0.5, 0.0], "range_without_RPBE": [1.2, 0.5, 0.0]}}}, "in_rev-vdW-DF2": {"apart": {"AlH(acac)*": "Al to 3 Ru; O to 1 Ru; H to 1 Ru", "Al(acac)*": "Al to 3 Ru; C to 1 Ru (×3); O to 1 Ru (×2)", "H*": "H to 3 Ru"}, "along_the_path": {"before": {"eV_against_the_top_on_the_structures_mesh": -0.08, "parting_Al1–H16_Å": 1.9, "bonded": "Al to 3 Ru; O to 1 Ru; H to 1 Ru"}, "top": {"eV_against_the_top_on_the_structures_mesh": 0.0, "parting_Al1–H16_Å": 2.47, "bonded": "Al to 3 Ru; O to 1 Ru; H to 1 Ru"}, "after": {"eV_against_the_top_on_the_structures_mesh": -0.04, "parting_Al1–H16_Å": 2.89, "bonded": "Al to 3 Ru; O to 1 Ru; H to 3 Ru"}}, "at_the_top": {"bonds_to_the_slab_Å": {"Al1–Ru(s)": [2.46, 2.47, 2.9], "O7–Ru(s)": [2.35], "H16–Ru(s)": [1.7]}, "own_bonds_Å": {"C2–C6": 1.48, "Al1–O7": 1.87, "C6–O7": 1.3, "C6–C8": 1.41, "C8–C10": 1.4, "C10–C11": 1.5, "Al1–O15": 1.81, "C10–O15": 1.3}, "bader_charge_e": 0.83, "bader_charges_e": {"Al1": 2.03, "C2": 0.0, "C6": 0.69, "O7": -1.3, "C8": -0.03, "C10": 0.71, "C11": 0.03, "O15": -1.31}, "work_function_eV": {"clean": 5.3, "with_it": 3.51}, "d_band_centre_of_the_bonded_atoms_when_clean_eV": -1.46, "largest_move_of_a_slab_atom_Å": 0.09, "wavenumbers_cm-1": "366i 18 44 46 96 113 116 149 152 163 172 208 223 271 335 392 420 513 524 610 632 688 785 933 941 992 1004 1013 1014 1173 1280 1322 1346 1353 1392 1408 1417 1422 1478 1527 1631 2834 2933 2948 3006 3045 3056 3120", "structure_Å": "Al1 0.00 0.00 2.02; C2 0.52 3.90 3.45; H3 -0.37 4.36 2.98; H4 0.71 4.34 4.43; H5 1.37 4.15 2.77; C6 0.37 2.43 3.50; O7 0.07 1.83 2.38; C8 0.55 1.69 4.68; H9 0.79 2.24 5.59; C10 0.43 0.30 4.76; C11 0.61 -0.42 6.07; H12 0.86 0.27 6.89; H13 1.41 -1.16 5.96; H14 -0.31 -0.97 6.31; O15 0.15 -0.48 3.75; H16 2.40 -0.11 1.42; Ru(s) -1.42 -0.29 0.01; Ru(s) 0.00 2.14 0.05; Ru(s) 1.43 -0.29 0.04"}}, "notes": ["In RPBE the top lies below the reactants or the products, so the barrier is only the rise to the higher of those."], "run_times": ["a search for a fragment's poses with the learned potential PET-MAD (80 atoms): 747 s on 16 vCPUs (AMD EPYC).", "a search for a step's saddles with the learned potential PET-MAD (80 atoms): 534 s on 16 vCPUs (AMD EPYC).", "rev-vdW-DF2 search for a saddle and its ends in our DFT code, with the learned potential PET-MAD choosing the steps (80 atoms): 1,466 s on 16 vCPUs (Intel Xeon).", "rev-vdW-DF2 relaxation of a slab in our DFT code (64 atoms): 29 s on 16 vCPUs (AMD EPYC).", "rev-vdW-DF2 single point on a slab in our DFT code, with a search for lower electronic states, 3 runs (64 to 80 atoms): 17 to 328 s each on 16 vCPUs (AMD EPYC).", "r²SCAN+rVV10 single point on a slab in our DFT code, with a search for lower electronic states, 2 runs (64 to 80 atoms): 195 to 386 s each on 16 vCPUs (AMD EPYC, Intel Xeon).", "optB88-vdW single point on a slab in our DFT code, with a search for lower electronic states, 2 runs (64 to 80 atoms): 38 to 47 s each on 16 vCPUs (AMD EPYC).", "RPBE single point on a slab in our DFT code, with a search for lower electronic states, 2 runs (64 to 80 atoms): 31 to 149 s each on 16 vCPUs (AMD EPYC, Intel Xeon).", "searches for saddles and their ends with a learned potential, and not DFT (80 atoms): 30 s on one shared H100.", "rev-vdW-DF2 force constants of an adsorbate by finite differences in our DFT code, 3 runs (80 atoms): 525 to 1,301 s each on 16 vCPUs (AMD EPYC, Intel Xeon)."]}